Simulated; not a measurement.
{"formula": "La2CoCuN", "space_group": "P4/mmm", "property": "orbital make-up of the electronic states", "method": {"name": "r²SCAN, with Löwdin's projections of the states", "program": "our DFT code", "known_error": "In our tests on 61 crystals, our DFT code and VASP agreed within 0.05 eV on a centre and 1 point on a share nine times in ten, but another choice of orbitals often changes a share by 10 to 60% of itself, and typically moves a centre by 0.1 eV, or by 0.3 for an early metal's d and 0.7 for a metal's p."}, "notes": ["Our DFT code projects the states on free atoms' orbitals, made orthogonal by Löwdin's method, and our own script averages over energy, so counts and shares are approximate.", "A shell's centre is the mean energy of the middle 80% of its filled states, over all its element's atoms, and its marks are the means around their 10% and 90% points. Its count includes its share of the bonds, so a formally empty shell has one too.", "What a shell has below the lowest energy that is counted, as in the 2s bands of N, O and F, is left out, so its count can be short.", "Energies are from the Fermi level, and states are counted down to −12 eV. A shell may have gaps between its marks, so its centre is a mean and needn't be a level. Weight in a distant band can pull a mark far out, and the centre too.", "Densities of states are of both spins, and are converged to about 5%, except beside narrow peaks and in dips. Those at the Fermi level are averaged over about 0.1 eV, so beside a steep edge they take in its tail.", "The rest of the states lies in shells that aren't named, such as most elements' outer s, or in no orbital, as between the atoms. Most metals' empty p shells aren't projected on, so their neighbours' counts and shares take in part of that weight.", "The d shell of La is wide enough to take in part of the neighbours' states, so its weight in the filled states and at the Fermi level can be too high.", "The f shell of La is empty in the free atom, so its count is mixed in from other states, and its weight in the filled states and at the Fermi level depends much on the projection.", "The remaining notes are on the crystal's structure and ground state.", "r²SCAN can give a metal moments that are too large, or that the real one lacks, and can choose the wrong order."], "values": {"filled_shells": {"La 5d": {"electrons_per_atom": 2.1, "centre_eV": -2.21, "lower_mark_eV": -4.5, "upper_mark_eV": -0.4}, "La 4f": {"electrons_per_atom": 0.2, "centre_eV": -1.91, "lower_mark_eV": -4.3, "upper_mark_eV": -0.3}, "Co 3d": {"electrons_per_atom": 7.6, "centre_eV": -2.27, "lower_mark_eV": -4.6, "upper_mark_eV": -0.8}, "Cu 3d": {"electrons_per_atom": 9.7, "centre_eV": -3.07, "lower_mark_eV": -3.3, "upper_mark_eV": -2.7}, "N 2p": {"electrons_per_atom": 4.1, "centre_eV": -4.3, "lower_mark_eV": -6.2, "upper_mark_eV": -1.8}}, "states_at_the_fermi_level_per_eV_per_atom": 0.6, "mean_states_per_eV_per_atom_in_ranges_from_the_fermi_level": {"−1.5 to 0 eV": 0.73, "−0.3 to 0 eV": 0.49, "0 to 0.3 eV": 0.72, "0 to 1.5 eV": 0.83}, "shares_at_the_fermi_level_percent": {"La 5d": 47, "Co 3d": 21, "La 4f": 6, "Cu 3d": 3, "N 2p": 3, "the rest": 19}, "states_at_the_fermi_level_per_eV_per_atom_of_its_element": {"La 5d": 0.71, "La 4f": 0.098, "Co 3d": 0.63, "Cu 3d": 0.1, "N 2p": 0.09}}, "structure": {"cell": {"a": 5.209, "c": 3.644}, "sites": [["La", "2e", 0, 0.5, 0.5], ["Co", "1a", 0, 0, 0], ["Cu", "1c", 0.5, 0.5, 0], ["N", "1b", 0, 0, 0.5]], "relaxed_in": "r²SCAN", "starting_structure": "a calculated one from the Alexandria database"}, "ground_state": {"method": "r²SCAN", "program": "our DFT code", "energy_above_hull_meV_per_atom": 114, "magnetic_order": "antiferromagnetic"}, "notes_on_the_results": {"notes": ["Within 1.5 eV of the Fermi level the density of states, per eV and atom and averaged over about 0.1 eV, is highest (1.15) at −1.05 eV. It stays above half of that from −1.58 to −0.58 eV, which reaches beyond those 1.5 eV. Within 1.5 eV of the Fermi level it is lowest (0.43) at −0.35 eV."]}, "run_times": {"this_property": ["Our DFT code, r²SCAN single point with density of states (10 atoms, 280 k-points, 1,638-point k-mesh for the density of states, spin-polarised): 64 s on 16 vCPUs (Intel Xeon)."]}}